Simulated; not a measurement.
{"formula": "Mg3CrI8", "space_group": "C2/m", "property": "relaxed structure and formation energy", "method": {"name": "r²SCAN+U+rVV10 (U = 1 eV on Cr)", "program": "our DFT code", "known_error": "On oxides and halides with a U in our tests, it missed measured formation enthalpies by 0.03 eV per atom and volumes by 2% on average. Its competing phases and elements may have used any of our builds. Put on one zero, their energies agreed within 0.13 meV per atom in nine of ten, but about one magnetic run in fifty ended in another state."}, "notes": ["A learned potential took the relaxation's first steps, and DFT finished it. No distortion of lower symmetry was looked for, except any that an order of spins or orbitals brings, so the crystal may be unstable against one.", "The values with spin–orbit coupling rest on a further run, with no atom moved and the spins started along c. All the others leave it out. In our tests on six compounds, our DFT code and VASP differed by 0.01 eV per atom on average in the coupling's effect on the formation energy.", "The hull is built from a list of measured and predicted phases of these elements, in the same method. Most of those were relaxed by a learned potential and then loosely by DFT, which in a few left the potential's cell as it was.", "The energies of the metals with a U, and of O₂, F₂ and Cl₂, each have a shift that is fitted to measured formation enthalpies.", "A label such as Mg1 counts that element's sites, in the structure's order.", "The formation energy is relative to hcp Mg, Cr's fitted energy and solid I₂.", "Our list of phases has no other structure of this formula, so none was compared.", "In our tests on five chlorides and bromides, the gap in r²SCAN with a U was up to 1.5 eV too narrow.", "r²SCAN+U+rVV10 can choose the wrong magnetic order, or give one to a crystal that really has none."], "caution": "Some of these results are doubtful; see the notes after them.", "structure": {"cell": {"a": 14.23, "b": 8.354, "c": 8.426, "beta": 125.36}, "sites": [["Mg", "2a", 0, 0, 0], ["Mg", "4e", 0.25, 0.25, 0], ["Cr", "2b", 0, 0.5, 0], ["I", "4i", 0.2507, 0, 0.2432], ["I", "4i", 0.261, 0, 0.7637], ["I", "8j", 0.0017, 0.2468, 0.7564]], "relaxed_in": "r²SCAN+U+rVV10 (U = 1 eV on Cr)", "before_relaxation": {"source": "a calculated one from the Alexandria database", "space_group": "C2/m", "cell": {"a": 14.475, "b": 8.36, "c": 9.089, "beta": 123.07}, "sites": [["Mg", "2a", 0, 0, 0], ["Mg", "4e", 0.25, 0.25, 0], ["Cr", "2b", 0, 0.5, 0], ["I", "4i", 0.2425, 0, 0.2213], ["I", "4i", 0.2617, 0, 0.7834], ["I", "8j", 0.008, 0.2535, 0.7832]]}}, "values": {"formation_energy_eV_per_atom": -1.049, "energy_above_hull_meV_per_atom": 10, "band_gap_eV": 0.31, "gap_is_direct": true, "least_direct_gap_eV": 0.31, "density_g_per_cm3": 4.64, "volume_Å3_per_atom": 34.04, "magnetic_order": "ferromagnetic", "kind_of_order_is_decided_in_this_method": false, "net_moment_μB_per_formula_unit": 4.0, "formation_energy_with_spin_orbit_eV_per_atom": -1.031, "band_gap_with_spin_orbit_eV": 0.28, "dimensions_of_bonding": 2, "is_polar": false, "nearest_neighbours_Å": {"Cr–I": 2.77, "Mg–I": 2.88}, "neighbours": {"Mg1": "6 I (2 at 2.91 and 4 at 2.92 Å) [MgI₆ octahedron]", "Mg2": "6 I (2 at 2.88, 2 at 2.92 and 2 at 2.95 Å) [MgI₆ octahedron]", "Cr": "6 I (2 at 2.77 and 4 at 2.96 Å) [CrI₆ octahedron]", "I1": "3 Mg (1 at 2.91 and 2 at 2.92 Å)", "I2": "1 Cr at 2.77 Å and 2 Mg at 2.95 Å", "I3": "2 Mg at 2.88 and 2.92 Å and 1 Cr at 2.96 Å"}, "lowest_mixture_of_other_formulas": [{"formula": "MgI2", "space_group": "P-3m1", "share_of_atoms": 0.75, "formation_energy_eV_per_atom": -1.223, "structure_is_from": "the Materials Project"}, {"formula": "CrI2", "space_group": "C2/m", "share_of_atoms": 0.25, "formation_energy_eV_per_atom": -0.569, "structure_is_from": "the Materials Project"}], "energy_above_that_mixture_meV_per_atom": 10}, "notes_on_the_results": {"notes": ["Another state ties with parallel spins, which are shown by convention.", "Through its 6 I, each Mg shares edges with 4 Mg and 2 Cr. Through its 6 I, Cr shares edges with 6 Mg.", "The strongest bonds, judged by their lengths, form layers, and the shortest contact between those is I–I at 4.25 Å.", "The magnetic order is undecided, since the lowest states are too close to rank with confidence.", "The gap depends on the order: in r²SCAN+U+rVV10 and on the same k-points, another state, with opposed spins and no net moment, has a gap that is 0.50 eV wider.", "Occupations of the d shells' natural orbitals, out of 1 for each spin, with U = 1 eV on Cr: Cr, majority 0.99 × 4, 0.37 and minority 0.16, 0.10, 0.03 × 3.", "The electrons with a U may settle in several states, and this is the lowest that a search found in this cell.", "The band gap is direct, at the zone-boundary point k = (1, 0, 0). Both edges of the gap belong to the majority spin. The valence bands are as high at Γ, to within 0.01 eV. Here k is in the reciprocal axes of the conventional cell.", "Spin–orbit coupling changes the gap by at most a third, and on average narrows the direct gaps by under a third of the least one, so the bands are taken not to be inverted by it."]}, "run_times": {"relaxation_and_ground_state": ["The learned potential PET-OMat, first guess at the structure, which DFT may not use (12 atoms): 9 s on 4 vCPUs (Intel Xeon).", "Our DFT code, r²SCAN+U+rVV10 single point, 4 runs (12 atoms, spin-polarised): from 20 s (16 k-points, light settings) to 37 s (24 k-points) on 4 vCPUs (Intel Xeon), summing to 1.8 min.", "Our DFT code, r²SCAN+U+rVV10 single point, 13 runs (spin-polarised): from 9 s (12 atoms, 48 k-points, light settings) to 33 s (24 atoms, 24 k-points, light settings) on 16 vCPUs, summing to 4.5 min.", "Our DFT code, r²SCAN+U+rVV10 search for the lowest filling of the orbitals, 2 runs (12 atoms, 9 k-points, spin-polarised, light settings): 45 to 63 s each on 4 vCPUs (Intel Xeon).", "Our DFT code, r²SCAN+U+rVV10 relaxation, 6 runs (spin-polarised): from 17 s (12 atoms, 48 k-points, 2 steps) to 84 s (24 atoms, 64 k-points, 2 steps) on 16 vCPUs (Intel Xeon), summing to 5.0 min.", "Our DFT code, r²SCAN+U+rVV10 single point with band energies, 4 runs (12 atoms, spin-polarised): from 15 s (3×3×3 k-mesh, bands at 16 k-points) to 52 s (128 k-points, bands at 106 k-points) on 16 vCPUs (Intel Xeon), summing to 2.1 min.", "Our DFT code, r²SCAN+U+rVV10+SOC single point with band energies, 2 runs (12 atoms, 3×3×3 k-mesh): 42 s (bands at 16 k-points) and 56 s (with a search for the band edges over many further k-points) on 16 vCPUs (Intel Xeon).", "Together these used 3.8 vCPU-hours."]}}